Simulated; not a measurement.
{"formula": "Rb2MgPd2O6", "space_group": "C2/m", "property": "band gap", "method": {"name": "HSE06, without phonons or spin–orbit coupling, but for the values that name the coupling", "program": "dft", "known_error": "We have no test on such crystals, and in our tests on nine compounds of Pd, Pt or Ir without moments, none an oxide, fluoride or chloride, HSE06 missed the measured gap by 0.3 eV on average, either way."}, "notes": ["If this gap lies between the filled and the empty d levels of Pd, excitations within that shell can absorb light far below it.", "HSE06's band edges were sought on its k-mesh, at points where the ground state's bands lie at or near their edges, and where its own levels pointed to a narrower gap. So a place that symmetry doesn't fix is usually taken from those bands, and is only rough.", "Coordinates of k are in the reciprocal axes of the conventional cell."], "structure": {"cell": {"a": 5.329, "b": 9.281, "c": 6.619, "beta": 105.17}, "sites": [["Rb", "4g", 0, 0.1658, 0], ["Mg", "2c", 0, 0, 0.5], ["Pd", "4h", 0, 0.3339, 0.5], ["O", "4i", 0.291, 0, 0.3391], ["O", "8j", 0.2221, 0.1712, 0.6591]], "relaxed_in": "r²SCAN", "starting_structure": "a guess, made by putting other elements into another crystal's structure, and relaxing or resizing it with learned potentials"}, "values": {"band_gap_eV": 3.16, "gap_type": "indirect", "valence_top_at": "zone-boundary point k = (0, 1, 0)", "conduction_bottom_at": "near k = (0.63, 0, −0.4)", "least_direct_gap_eV": 3.36, "least_direct_gap_at": "near k = (0.08, 1, 0.07)", "band_gap_with_spin_orbit_eV": 3.15}, "ground_state": {"method": "r²SCAN", "program": "dft", "energy_above_hull_meV_per_atom": 0, "band_gap_eV": 1.87, "magnetic_order": "none"}, "notes_on_the_results": {"notes": ["The gap with spin–orbit coupling is HSE06's, less the 0.01 eV that the coupling takes from the gap in r²SCAN on this structure."]}, "run_times": {"this_property": ["HSE06 single point with band energies (11 atoms, 80 k-points, bands at 6 k-points): 20 s on 16 vCPUs (Intel Xeon).", "r²SCAN+SOC single point with band energies (11 atoms, 80 k-points, with a search for the band edges over many further k-points): 9 s on 16 vCPUs (AMD EPYC).", "Together these used 7.7 vCPU-minutes.", "Of these, the runs added for a study of the band edges with spin–orbit coupling (methods run: r²SCAN+SOC) used 2.4 vCPU-minutes.", "A calculation may also rest on runs that weren't added for it."]}}